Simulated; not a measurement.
{"series": "Ions by the loss of CO from RuClₙ(CO)2, in the gas", "what_changes": "the number of Cl ligands, n", "about": "These values are gathered from the members' own records, and the series may have further members that aren't given here. A pair of members is compared in the methods that have both. The methods disagree on it if two put it in opposite orders, each by more than any stated margin, and it's otherwise too close to tell if one is within that margin. Signs are counted likewise. A percentage is null where the mean size is within the margin. Agreement between methods doesn't show that they're right.", "quantities": [{"quantity": "the threshold at 0 K of dissociative ionisation, in eV", "methods_and_checks": ["A threshold is the least energy that an electron has to bring for the parts at rest, with no barrier or resonance calculated, and a negative one means that the step gives out energy. Single points in PySCF, in a triple-zeta basis with diffuse functions (quadruple zeta for CCSD(T)), on ωB97X-D3(BJ) structures, with a shared spin–orbit shift and, unless the value is vertical, zero-point energy. A member may never have been made. Each ion has the lowest form that any start reached. Other isomers weren't searched for, and may lie lower. The check that follows covers only the members that are marked as within it. On 16 measured thresholds of dissociative ionisation (of halomethanes, three hydrides and three carbonyls), ωB97M-V is off by a mean of 0.25 eV (2.1%), which passes the limit of 3% that was set beforehand, as do its trends."], "members": [{"member": "e⁻ + Ru(CO)2 → Ru(CO)⁺ + CO + 2 e⁻", "note": "ωB97M-V is 0.51 eV from CCSD(T) for this value, so the main value is unsure. CCSD(T) is unsure, since its triples move it by 0.88 eV for this value.", "ωB97M-V": 8.92, "PBE0-D3(BJ)": 9.44, "r²SCAN-D4": 9.86, "B2GP-PLYP-D3(BJ)": 9.77, "CCSD(T)": 9.43}, {"member": "e⁻ + RuCl2(CO)2 → RuCl2(CO)⁺ + CO + 2 e⁻", "note": "The doublet of RuCl2(CO)⁺ lies too close to its quartet to be sure of its spin.", "ωB97M-V": 10.67, "PBE0-D3(BJ)": 10.86, "r²SCAN-D4": 10.96, "B2GP-PLYP-D3(BJ)": 11.03, "CCSD(T)": 10.84}], "agreement": {"margin": 0.05, "all methods": {"on_each_member's_sign": {"agree": 2, "disagree": 0}, "on_each_pair's_order": {"agree": 1, "disagree": 0}}, "PBE0-D3(BJ) against ωB97M-V": {"on_each_member's_sign": {"agree": 2, "disagree": 0}, "on_each_pair's_order": {"agree": 1, "disagree": 0}, "mean_difference": 0.355, "mean_absolute_difference_as_percent_of_the_mean_size": 3.6, "mean_absolute_difference_in_changes_between_members_as_percent_of_their_mean_size": 18.9}, "r²SCAN-D4 against ωB97M-V": {"on_each_member's_sign": {"agree": 2, "disagree": 0}, "on_each_pair's_order": {"agree": 1, "disagree": 0}, "mean_difference": 0.615, "mean_absolute_difference_as_percent_of_the_mean_size": 6.3, "mean_absolute_difference_in_changes_between_members_as_percent_of_their_mean_size": 37.1}, "B2GP-PLYP-D3(BJ) against ωB97M-V": {"on_each_member's_sign": {"agree": 2, "disagree": 0}, "on_each_pair's_order": {"agree": 1, "disagree": 0}, "mean_difference": 0.605, "mean_absolute_difference_as_percent_of_the_mean_size": 6.2, "mean_absolute_difference_in_changes_between_members_as_percent_of_their_mean_size": 28.0}, "CCSD(T) against ωB97M-V": {"on_each_member's_sign": {"agree": 2, "disagree": 0}, "on_each_pair's_order": {"agree": 1, "disagree": 0}, "mean_difference": 0.34, "mean_absolute_difference_as_percent_of_the_mean_size": 3.5, "mean_absolute_difference_in_changes_between_members_as_percent_of_their_mean_size": 19.4}}}, {"quantity": "the threshold at 0 K of dissociative attachment, with the electron on what remains, in eV", "methods_and_checks": ["A threshold is the least energy that an electron has to bring for the parts at rest, with no barrier or resonance calculated, and a negative one means that the step gives out energy. Single points in PySCF, in a triple-zeta basis with diffuse functions (quadruple zeta for CCSD(T)), on ωB97X-D3(BJ) structures, with a shared spin–orbit shift and, unless the value is vertical, zero-point energy. A member may never have been made. Each ion has the lowest form that any start reached. Other isomers weren't searched for, and may lie lower. Thresholds of attachment aren't checked against measurements."], "members": [{"member": "e⁻ + Ru(CO)2 → Ru(CO)⁻ + CO", "note": "In the reference determinant of CCSD(T), Ru(CO)⁻ is a mixture of spins (⟨S²⟩ is 1.14, against 0.75 for a pure doublet), which makes CCSD(T) and B2GP-PLYP-D3(BJ) less sure.", "ωB97M-V": 0.61, "PBE0-D3(BJ)": 0.82, "r²SCAN-D4": 0.86, "B2GP-PLYP-D3(BJ)": 1.01, "CCSD(T)": 0.57}, {"member": "e⁻ + RuCl2(CO)2 → RuCl2(CO)⁻ + CO", "ωB97M-V": -1.76, "PBE0-D3(BJ)": -1.38, "r²SCAN-D4": -1.22, "B2GP-PLYP-D3(BJ)": -1.54, "CCSD(T)": -1.7}], "agreement": {"margin": 0.05, "all methods": {"on_each_member's_sign": {"agree": 2, "disagree": 0}, "on_each_pair's_order": {"agree": 1, "disagree": 0}}, "PBE0-D3(BJ) against ωB97M-V": {"on_each_member's_sign": {"agree": 2, "disagree": 0}, "on_each_pair's_order": {"agree": 1, "disagree": 0}, "mean_difference": 0.295, "mean_absolute_difference_as_percent_of_the_mean_size": 24.9, "mean_absolute_difference_in_changes_between_members_as_percent_of_their_mean_size": 7.2}, "r²SCAN-D4 against ωB97M-V": {"on_each_member's_sign": {"agree": 2, "disagree": 0}, "on_each_pair's_order": {"agree": 1, "disagree": 0}, "mean_difference": 0.395, "mean_absolute_difference_as_percent_of_the_mean_size": 33.3, "mean_absolute_difference_in_changes_between_members_as_percent_of_their_mean_size": 12.2}, "B2GP-PLYP-D3(BJ) against ωB97M-V": {"on_each_member's_sign": {"agree": 2, "disagree": 0}, "on_each_pair's_order": {"agree": 1, "disagree": 0}, "mean_difference": 0.31, "mean_absolute_difference_as_percent_of_the_mean_size": 26.2, "mean_absolute_difference_in_changes_between_members_as_percent_of_their_mean_size": 7.6}, "CCSD(T) against ωB97M-V": {"on_each_member's_sign": {"agree": 2, "disagree": 0}, "on_each_pair's_order": {"agree": 1, "disagree": 0}, "mean_difference": 0.01, "mean_absolute_difference_as_percent_of_the_mean_size": 4.2, "mean_absolute_difference_in_changes_between_members_as_percent_of_their_mean_size": 4.2}}}]}